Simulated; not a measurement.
{"formula": "CaZn2", "space_group": "Imma", "property": "relaxed structure and ground state", "method": {"name": "MS2", "program": "VASP 6.6.1", "in_general": "The crystal is relaxed with density functional theory in VASP, a plane-wave PAW code, using MS2, a meta-GGA functional, with spin. DFT starts from a learned potential's guess (PET-MAD or PET-OMat) where that lies near the starting structure, and from the starting structure too where the guess goes far. A few collinear magnetic orders are tried wherever a moment survives, and the relaxation keeps the starting symmetry unless such an order lowers it. All this is at 0 K, for perfectly ordered crystals, without zero-point energy, spin–orbit coupling, a Hubbard U or long-range dispersion forces. VASP gives the energies, forces and stresses, and our own optimiser moves the atoms and the cell, with the stress corrected for the finite cutoff. In our tests, runs on one structure settled in states up to 0.17 eV per atom apart, and volumes were up to 8% too small."}, "values": {"volume_Å3_per_atom": 20.3, "density_g_per_cm3": 4.66, "formation_energy_eV_per_atom": -0.253, "band_gap_eV": 0.0, "magnetic_order": "none"}, "structure": {"cell": {"a": 4.503, "b": 7.277, "c": 7.434}, "sites": [["Ca", "4e", 0, 0.25, 0.0523], ["Zn", "8h", 0, 0.0643, 0.6643]], "relaxed_in": "MS2", "starting_structure": "a calculated one from the Materials Project", "before_relaxation": {"space_group": "Imma", "cell": {"a": 4.549, "b": 7.343, "c": 7.431}, "sites": [["Ca", "4e", 0, 0.25, 0.0527], ["Zn", "8h", 0, 0.0642, 0.6635]]}}, "notes_on_the_results": {"notes": ["Relaxed CaZn₂: space group Imma, 6 atoms in the primitive cell, 20.30 Å³ per atom, 4.66 g/cm³", "Neighbours: Ca has 12 Zn at 3.08 to 3.32 Å and 4 Ca (2 at 3.70 and 2 at 3.72 Å). Zn has 4 Zn (2 at 2.59, 1 at 2.62 and 1 at 2.70 Å) and 6 Ca at 3.08 to 3.32 Å.", "Formation energy: −0.253 eV per atom, from fcc Ca (space group Fm-3m) and hcp Zn (space group P6_3/mmc).", "Magnetism: no moments. No lower state came from starting with parallel spins.", "Band gap (MS2): none, so it is a metal. The density of states at the Fermi level, averaged over about 0.1 eV, is 0.47 per eV per atom."]}, "run_times": {"this_calculation": ["VASP, MS2 single point, 4 runs (6 atoms): from 2.4 min (180 k-points, light settings) to 10 min (180 k-points, spin-polarised, light settings) on 4 vCPUs (AMD EPYC), summing to 20 min.", "The learned potential PET-OMat, finite-difference Hessian to precondition DFT's relaxation (6 atoms): 8 s on 4 vCPUs (Intel Xeon).", "VASP, MS2 relaxation (6 atoms, 160 k-points, 3 steps): 5.0 min on 16 vCPUs (AMD EPYC).", "VASP, MS2 single point with band energies (6 atoms, 360 k-points, bands at 145 k-points): 5.4 min on 16 vCPUs (AMD EPYC).", "Together these used 4.1 vCPU-hours."]}}